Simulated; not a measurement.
{"formula": "Hf8MnCo2", "space_group": "C2/m", "property": "plasma frequency and Fermi velocity", "method": {"name": "r²SCAN", "program": "The DFT code and BoltzTraP2 26.3.1", "known_error": "In our tests on 28 metals, its plasma frequencies missed the measured ones by 13% in the median and were mostly too high, most of all in the magnets Fe and FeSn, at 1.7 and 2.6 times the measured."}, "notes": ["BoltzTraP2 interpolated the bands from 761 irreducible k-points. The sums over the Fermi surface are at 300 K, without spin–orbit coupling. The plasma frequency is Drude's, unscreened. All electrons are taken to have one mean free path λ, which isn't calculated. Correlations that make electrons heavier are left out.", "The remaining notes are on the crystal's structure and ground state.", "r²SCAN puts the magnetic metals Cr, Fe and Co too low in energy beside many of their compounds, so one that has been made can seem unstable, most of all where that element is among its competing phases."], "values": {"plasma_frequency_eV": 2.54, "rms_fermi_velocity_1e5_m_per_s": 2.49, "resistivity_times_mean_free_path_1e-16_ohm_m2": 21.0, "lowest_plasma_frequency_eV": 2.29, "highest_plasma_frequency_eV": 2.88, "resistivity_times_mean_free_path_along_best_axis_1e-16_ohm_m2": 18.4, "resistivity_times_mean_free_path_along_worst_axis_1e-16_ohm_m2": 23.3}, "structure": {"cell": {"a": 15.167, "b": 4.614, "c": 5.996, "beta": 100.94}, "sites": [["Hf", "4i", 0.0891, 0, 0.4451], ["Hf", "4i", 0.1672, 0, 0.9647], ["Hf", "4i", 0.3073, 0, 0.6774], ["Hf", "4i", 0.4657, 0, 0.2387], ["Mn", "2a", 0, 0, 0], ["Co", "4i", 0.2944, 0, 0.2703]], "relaxed_in": "r²SCAN", "starting_structure": "a calculated one from the Alexandria database"}, "ground_state": {"method": "r²SCAN", "program": "dft", "energy_above_hull_meV_per_atom": 115, "magnetic_order": "none"}, "notes_on_the_results": {"notes": ["The plasma frequency is 2.88 eV along c, 2.41 normal to the bc plane and 2.29 along b, with a root mean square of 2.54. On their own k-mesh, these sums have 0.74 states per eV and atom at the Fermi level.", "The resistivity times λ is 18.4 × 10⁻¹⁶ Ω m² at 4° from c, 21.9 along b and 23.3 at 4° from the normal to the bc plane, with a harmonic mean of 21.0."]}, "run_times": {"this_property": ["r²SCAN single point with band energies, 5 runs (11 atoms, 240 k-points): from 30 s (bands at 104 k-points) to 83 s (bands at 761 k-points) on 16 vCPUs (Intel Xeon), summing to 4.3 min.", "BoltzTraP2, band interpolation and Boltzmann transport, 3 runs (11 atoms, 7 bands): from 2 s (104 irreducible k-points) to 3 s (761 irreducible k-points) on 4 vCPUs (AMD EPYC), summing to 7 s.", "Together these used 69 vCPU-minutes."]}}